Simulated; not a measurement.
{"formula": "Au2HfAl", "space_group": "Fm-3m", "property": "relaxed structure and ground state", "method": {"name": "revPBE+D3", "program": "dft", "in_general": "The crystal is relaxed with density functional theory in a plane-wave PAW code, using revPBE+D3, with spin. That is revPBE, a GGA functional, with the D3(BJ) correction for dispersion forces. DFT starts from a learned potential's guess (PET-MAD or PET-OMat) where that lies near the starting structure, and from the starting structure too where the guess goes far. A few collinear magnetic orders are tried wherever a moment survives, and the relaxation keeps the starting symmetry unless such an order lowers it. All this is at 0 K, for perfectly ordered crystals, without zero-point energy, spin–orbit coupling or a Hubbard U."}, "structure": {"cell": {"a": 6.519}, "sites": [["Au", "8c", 0.25, 0.25, 0.25], ["Hf", "4a", 0, 0, 0], ["Al", "4b", 0.5, 0.5, 0.5]], "relaxed_in": "revPBE+D3", "starting_structure": "a calculated one from the Materials Project", "before_relaxation": {"space_group": "Fm-3m", "cell": {"a": 6.624}, "sites": [["Au", "8c", 0.25, 0.25, 0.25], ["Hf", "4a", 0, 0, 0], ["Al", "4b", 0.5, 0.5, 0.5]]}}, "values": {"volume_Å3_per_atom": 17.31, "density_g_per_cm3": 14.37, "formation_energy_eV_per_atom": -0.498, "band_gap_eV": 0.0, "magnetic_order": "none"}, "notes_on_the_results": {"notes": ["Relaxed Au₂HfAl: space group Fm-3m, 4 atoms in the primitive cell, 17.31 Å³ per atom, 14.37 g/cm³", "Neighbours: Au has 4 Al at 2.82 Å, 4 Hf at 2.82 Å and 6 Au at 3.26 Å. Hf has 8 Au at 2.82 Å and 6 Al at 3.26 Å. Al has 8 Au at 2.82 Å and 6 Hf at 3.26 Å.", "Formation energy: −0.498 eV per atom, from fcc Au (space group Fm-3m), hcp Hf (space group P6_3/mmc) and fcc Al (space group Fm-3m).", "Magnetism: no moments. No lower state came from starting with parallel spins.", "Band gap (revPBE+D3): none, so it is a metal. The density of states at the Fermi level, averaged over about 0.1 eV, is 0.27 per eV per atom."]}, "run_times": {"this_calculation": ["revPBE+D3 single point, 4 runs (4 atoms): from 3 s (5×5×5 k-mesh, spin-polarised) to 4 s (8×8×8 k-mesh, light settings) on 4 vCPUs (AMD EPYC), summing to 13 s.", "revPBE+D3 relaxation, 2 runs (4 atoms): 4 s (8×8×8 k-mesh, 5 steps) and 6 s (15×15×15 k-mesh, 4 steps) on 4 vCPUs (AMD EPYC).", "revPBE+D3 single point with band energies (4 atoms, 9×9×9 k-mesh, bands at 108 k-points): 8 s on 4 vCPUs (AMD EPYC).", "s-dftd3, D3 dispersion energies at several volumes (4 atoms): 1 s on 4 vCPUs (AMD EPYC).", "Together these used 2.1 vCPU-minutes."]}}